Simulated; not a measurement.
{"formula": "Ba2Ir2Si2B", "space_group": "C2/m", "property": "Bader charges", "method": {"name": "r²SCAN, with Bader's analysis of the density", "program": "our DFT code", "known_error": "In our tests on over 100 crystals, our DFT code's and VASP's mean charges of an element differed by 0.01 e in the median, and by about 0.3 e at most, in perchlorates, where our DFT code's match a calculation with all the electrons."}, "notes": ["A Bader charge is not an oxidation state: in a salt it's usually smaller, and in an alloy it also counts how the atoms share the space.", "Our own script averages the atoms' charges, and gives any maximum of the density on a bond between two like atoms of a non-metal or metalloid to those atoms.", "Electrons between the atoms, as in an electride, count as an atom's unless the density has a maximum there.", "The values leave out spin–orbit coupling."], "structure": {"cell": {"a": 11.763, "b": 4.232, "c": 7.838, "beta": 125.04}, "sites": [["Ba", "4i", 0.4385, 0, 0.6731], ["Ir", "4i", 0.1878, 0, 0.0675], ["Si", "4i", 0.2092, 0, 0.7829], ["B", "2a", 0, 0, 0]], "relaxed_in": "r²SCAN", "starting_structure": "a calculated one from the Alexandria database"}, "values": {"mean_charges_e": {"Ba": 1.27, "Ir": -1.73, "Si": 0.39, "B": 0.14}, "mean_basin_volumes_Å3": {"Ba": 27.0, "Ir": 27.0, "Si": 20.3, "B": 11.2}}, "ground_state": {"method": "r²SCAN", "program": "our DFT code", "energy_above_hull_meV_per_atom": 37, "magnetic_order": "none"}, "run_times": {"this_property": ["Our DFT code, r²SCAN single point with Bader charges (7 atoms, 640 k-points): 8 s on 16 vCPUs (AMD EPYC)."]}}